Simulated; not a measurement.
{"material": "amorphous SiO₂/largely crystalline HfO₂ with an oxide layer of 50% Ce and 50% Te", "family": "dipole layers between amorphous silica and largely crystalline hafnia", "design": {"dopant": "Ce", "codopant": "Te", "share": 50}, "added_cations_1e14_per_cm2": {"Ce": 3.63, "Te": 3.63}, "method": "Learned potentials made this structure. NEP89 quenched the two films, and PET-MAD relaxed them, and then, with every mass set to 25 u, melted the middle of the stack at 5000 K, held it at 3200 K for 4.5 ps, cooled it to 1400 K in 9 ps and then to 100 K, and relaxed it. r²SCAN at 500 eV (PAW, Γ point, dipole correction) then relaxed it for up to 12 steps, towards 0.12 eV/Å. Atoms tagged 0 stayed where the potentials put them, and those tagged 2 moved as one body. The undoped stacks' and crystalline oxides' values were calculated beforehand in the DFT code, with the same PAW files. A threshold shift is the vacuum step of a blank, which is the same stack with a layer of HfO₂, less this stack's.", "check_against_measurements": "This method missed its check: for six elements, differences between mean shifts were 0.32 V off, where 0.25 was allowed and predicting no change gives 0.44. That supports a large change's direction, and not its size. The other quantities are unchecked. No measured shift was compared for Ce. No measured shift was compared for Te.", "limits": "There is no silicon channel, gate metal or fixed charge, and the layer was put at the interface by hand. The potentials have no explicit long-range electrostatics. PET-MAD's energies favour large dipoles more than r²SCAN's do, so it probably exaggerates differences between layers. The slab's free faces can set its gap. The melt's height is fixed by an assumed volume for each oxide, which the added thickness mostly repeats.", "note": "This is one small glass. Its step scatters from glass to glass by 0.6 to 1.2 V, depending on the layer, so only the mean of many is a prediction. A state's shares are as the DFT code divides it among the atoms, and another division would give other shares.", "zero_of_the_shifts": "The blank only adds HfO₂ to HfO₂, which should shift nothing, yet its vacuum step lies 0.26 ± 0.05 V from that of the stack with no layer, for an unknown cause. So the zero of these shifts is unsure by about that much, and those from the blank were mostly more negative than the measured ones.", "threshold_shift_of_all_cells_V": {"mean": -0.607, "standard_error": 0.07, "cells": 121, "mean_from_the_stack_with_no_layer": -0.352}, "r2SCAN": {"vacuum_step_hafnia_less_silica_eV": -0.938, "slab_gap_eV": 1.141, "highest_filled_state_shares": {"O": 0.93, "Si": 0.01, "Hf": 0.03, "Te": 0.0, "Ce": 0.02}, "lowest_empty_state_shares": {"O": 0.03, "Si": 0.0, "Hf": 0.0, "Te": 0.0, "Ce": 0.96}, "threshold_shift_V": -0.562, "largest_force_left_eV_per_angstrom": 0.08, "dopants": {"Ce": {"effective_coordination_number": 4.68, "oxygen_bond_angstrom": 2.236, "share_of_its_oxygens_on_Si": 0.57, "share_of_its_oxygens_on_Hf": 0.52}, "Te": {"effective_coordination_number": 3.19, "oxygen_bond_angstrom": 1.915, "share_of_its_oxygens_on_Si": 0.33, "share_of_its_oxygens_on_Hf": 0.58}}, "Si_O_Si_bridges": 37, "oxygens_on_one_Si": 23, "O_O_bonds": 0}, "structure_from_the_learned_potentials": {"cell_angstrom": [10.5, 10.5, 30.0], "elements": "O Si O O O O Si O O O Si O O O Si O O Si O Si O Si O O O Si O Si Si O Si Si O O O O Si O O O O O Si O O O O O Si Si Si Si O O O O O O O O Si O O Si Si Si O O Si O Si O O Hf O Hf Hf Hf Hf O Hf O Hf Hf O O Hf O Hf O Hf O Hf O O Hf O O O Hf O Hf O O O O O O O O O O Hf O O O O O O O O O O O Hf Hf Hf O Hf O O Hf O O O O Hf O Hf O Hf O O O O O O O O O O O O Te Ce O O Te Te O O Ce Ce O Ce O Te O", "tags": "010100001001101001000101011101000010001111011110110101011011111010010011112211221221121212112222111112212221122121222111122212211112121112222121111111111111111111111111", "positions_angstrom": [[2.121, 7.28, 5.384], [5.62, 8.488, 9.962], [10.264, 1.556, 8.119], [9.467, 3.644, 14.721], [2.691, 8.242, 7.874], [8.355, 8.876, 6.939], [4.831, 10.38, 6.268], [0.05, 10.174, 6.158], [8.86, 1.59, 13.248], [6.27, 8.581, 8.507], [0.687, 0.964, 6.896], [3.272, 7.014, 12.242], [1.426, 2.436, 10.051], [10.127, 7.461, 5.755], [2.822, 8.071, 11.067], [0.096, 8.623, 8.171], [5.405, 4.219, 6.534], [6.086, 5.59, 10.175], [1.073, 3.748, 7.724], [0.381, 2.865, 8.878], [3.674, 9.359, 5.69], [8.889, 4.661, 10.7], [3.021, 3.514, 5.861], [5.99, 9.862, 10.75], [0.8, 4.905, 5.4], [3.895, 0.967, 17.341], [2.935, 1.377, 16.04], [8.081, 3.959, 15.65], [0.868, 6.426, 5.968], [5.431, 4.749, 11.372], [1.425, 3.586, 6.149], [3.498, 0.993, 8.491], [4.831, 1.484, 5.794], [4.603, 10.494, 7.86], [8.322, 3.892, 12.111], [6.742, 6.724, 6.777], [9.913, 8.779, 6.709], [4.023, 2.496, 8.093], [3.764, 0.812, 10.086], [6.908, 3.405, 14.669], [0.33, 0.729, 11.778], [7.584, 5.043, 9.865], [6.857, 8.356, 7.021], [4.99, 6.549, 14.551], [9.417, 9.528, 13.352], [9.757, 3.715, 9.703], [0.245, 3.268, 12.371], [1.055, 6.288, 7.587], [3.751, 7.372, 13.833], [0.1, 9.809, 17.583], [1.317, 7.613, 8.477], [10.063, 0.468, 13.212], [0.813, 2.128, 5.746], [2.885, 8.638, 14.464], [2.126, 0.716, 7.638], [9.849, 6.86, 14.014], [9.674, 5.945, 11.269], [6.137, 9.443, 6.025], [2.518, 2.167, 12.502], [1.605, 7.483, 10.088], [5.156, 0.755, 10.985], [6.094, 2.042, 10.804], [5.547, 7.796, 17.769], [5.452, 5.758, 7.147], [9.334, 3.147, 13.173], [3.242, 7.932, 6.356], [4.287, 6.706, 6.541], [4.026, 8.344, 10.037], [4.372, 2.923, 6.55], [5.309, 5.519, 8.754], [1.186, 2.108, 11.624], [0.404, 0.868, 17.198], [9.558, 10.016, 18.852], [7.938, 3.815, 19.108], [2.553, 3.281, 22.595], [4.303, 4.695, 23.081], [2.79, 1.124, 20.555], [9.473, 0.801, 20.332], [4.303, 9.942, 23.094], [6.057, 5.807, 22.8], [9.217, 7.234, 16.0], [9.552, 3.277, 22.599], [0.803, 4.692, 23.081], [4.18, 3.792, 19.049], [4.262, 3.902, 13.808], [2.552, 0.555, 22.798], [9.501, 6.449, 20.66], [4.302, 8.568, 24.566], [2.376, 6.498, 20.586], [7.799, 3.32, 24.553], [2.078, 5.48, 16.491], [3.099, 0.359, 18.677], [9.554, 2.026, 24.182], [2.552, 8.529, 22.61], [4.299, 3.323, 24.551], [0.804, 9.94, 23.094], [7.847, 10.409, 21.112], [7.382, 2.04, 19.762], [2.337, 2.852, 19.574], [0.712, 4.004, 19.178], [0.676, 7.478, 20.456], [7.805, 4.693, 23.084], [0.802, 6.127, 24.611], [7.808, 7.518, 20.478], [4.303, 0.884, 24.611], [6.05, 3.282, 22.597], [6.05, 8.53, 22.611], [8.067, 7.638, 17.723], [6.081, 4.824, 18.798], [0.804, 0.883, 24.612], [0.806, 3.321, 24.551], [0.789, 4.973, 21.015], [2.553, 7.274, 24.19], [4.262, 10.3, 21.062], [7.808, 6.126, 24.614], [9.553, 0.55, 22.803], [6.055, 0.555, 22.8], [9.521, 5.261, 19.027], [9.833, 9.101, 16.35], [7.245, 8.21, 15.186], [0.87, 0.406, 20.93], [9.554, 5.805, 22.796], [9.551, 8.526, 22.609], [4.303, 6.128, 24.61], [6.051, 0.767, 20.551], [7.802, 9.94, 23.096], [6.053, 2.031, 24.181], [9.801, 2.65, 19.588], [3.419, 8.651, 18.003], [8.198, 3.349, 17.131], [7.855, 5.563, 15.84], [2.554, 2.031, 24.18], [4.608, 2.267, 20.435], [2.552, 5.807, 22.795], [0.696, 0.879, 14.315], [7.748, 7.728, 12.465], [1.108, 2.134, 15.939], [7.803, 0.881, 24.616], [9.554, 7.273, 24.19], [0.803, 8.568, 24.566], [6.055, 7.276, 24.192], [4.552, 10.051, 16.849], [7.798, 8.567, 24.567], [3.298, 7.077, 16.811], [3.74, 7.733, 19.789], [4.854, 0.866, 12.608], [1.778, 3.868, 14.889], [1.064, 3.703, 17.217], [4.768, 2.205, 17.828], [5.009, 8.629, 13.286], [7.815, 4.948, 20.943], [2.43, 9.426, 11.858], [6.198, 7.142, 10.614], [6.852, 9.07, 13.566], [5.503, 5.941, 16.452], [2.605, 6.116, 14.43], [1.459, 8.984, 17.9], [9.697, 7.656, 12.359], [6.912, 9.156, 17.571], [6.184, 9.759, 19.228], [3.989, 4.571, 17.042], [6.006, 6.668, 20.435], [5.942, 3.14, 12.688], [2.305, 5.417, 18.857], [3.037, 0.017, 13.614], [0.326, 6.329, 16.593], [2.569, 4.489, 13.294], [4.219, 5.174, 20.849]]}, "structure_after_r2SCAN": {"cell_angstrom": [10.5, 10.5, 30.0], "elements": "O Si O O O O Si O O O Si O O O Si O O Si O Si O Si O O O Si O Si Si O Si Si O O O O Si O O O O O Si O O O O O Si Si Si Si O O O O O O O O Si O O Si Si Si O O Si O Si O O Hf O Hf Hf Hf Hf O Hf O Hf Hf O O Hf O Hf O Hf O Hf O O Hf O O O Hf O Hf O O O O O O O O O O Hf O O O O O O O O O O O Hf Hf Hf O Hf O O Hf O O O O Hf O Hf O Hf O O O O O O O O O O O O Te Ce O O Te Te O O Ce Ce O Ce O Te O", "tags": "010100001001101001000101011101000010001111011110110101011011111010010011112211221221121212112222111112212221122121222111122212211112121112222121111111111111111111111111", "positions_angstrom": [[2.121, 7.28, 5.384], [5.596, 8.448, 9.943], [10.264, 1.556, 8.119], [9.487, 3.396, 14.628], [2.691, 8.242, 7.874], [8.355, 8.876, 6.939], [4.831, 10.38, 6.268], [0.05, 10.174, 6.158], [8.819, 1.415, 13.09], [6.27, 8.581, 8.507], [0.687, 0.964, 6.896], [3.26, 6.897, 12.133], [1.448, 2.399, 10.014], [10.127, 7.461, 5.755], [2.81, 8.02, 11.036], [0.096, 8.623, 8.171], [5.405, 4.219, 6.534], [6.056, 5.558, 10.184], [1.073, 3.748, 7.724], [0.381, 2.865, 8.878], [3.674, 9.359, 5.69], [8.864, 4.58, 10.677], [3.021, 3.514, 5.861], [5.983, 9.8, 10.751], [0.8, 4.905, 5.4], [3.871, 0.699, 17.095], [2.869, 1.175, 15.839], [8.105, 3.726, 15.54], [0.868, 6.426, 5.968], [5.381, 4.694, 11.348], [1.425, 3.586, 6.149], [3.498, 0.993, 8.491], [4.831, 1.484, 5.794], [4.603, 10.494, 7.86], [8.311, 3.778, 12.063], [6.742, 6.724, 6.777], [9.913, 8.779, 6.709], [4.023, 2.496, 8.093], [3.74, 0.761, 10.082], [6.915, 3.219, 14.564], [0.273, 0.57, 11.592], [7.557, 5.018, 9.883], [6.857, 8.356, 7.021], [5.025, 6.326, 14.335], [9.359, 9.369, 13.215], [9.713, 3.654, 9.667], [0.229, 3.083, 12.275], [1.055, 6.288, 7.587], [3.745, 7.164, 13.722], [0.134, 9.549, 17.401], [1.317, 7.613, 8.477], [10.027, 0.293, 13.032], [0.813, 2.128, 5.746], [2.876, 8.402, 14.397], [2.126, 0.716, 7.638], [9.912, 6.694, 13.899], [9.715, 5.811, 11.24], [6.137, 9.443, 6.025], [2.484, 1.954, 12.462], [1.582, 7.458, 10.077], [5.135, 0.68, 10.963], [6.08, 1.958, 10.731], [5.584, 7.548, 17.485], [5.452, 5.758, 7.147], [9.324, 2.961, 13.063], [3.242, 7.932, 6.356], [4.287, 6.706, 6.541], [4.002, 8.33, 10.004], [4.372, 2.923, 6.55], [5.309, 5.519, 8.754], [1.179, 1.923, 11.54], [0.427, 0.615, 17.032], [9.566, 9.727, 18.648], [7.938, 3.463, 18.94], [2.526, 2.846, 22.344], [4.277, 4.26, 22.83], [2.769, 0.803, 20.342], [9.433, 0.481, 20.148], [4.276, 9.508, 22.843], [6.031, 5.372, 22.55], [9.27, 6.988, 15.876], [9.525, 2.843, 22.348], [0.776, 4.258, 22.83], [4.153, 3.461, 18.83], [4.242, 3.656, 13.756], [2.526, 0.12, 22.547], [9.507, 6.117, 20.454], [4.275, 8.134, 24.315], [2.367, 6.178, 20.37], [7.772, 2.885, 24.303], [2.074, 5.214, 16.333], [3.136, 0.071, 18.444], [9.527, 1.592, 23.932], [2.526, 8.094, 22.36], [4.273, 2.888, 24.301], [0.778, 9.506, 22.843], [7.813, 10.009, 20.862], [7.399, 1.682, 19.592], [2.32, 2.519, 19.315], [0.69, 3.677, 18.976], [0.665, 7.141, 20.207], [7.778, 4.258, 22.833], [0.776, 5.692, 24.361], [7.788, 7.148, 20.295], [4.277, 0.449, 24.36], [6.024, 2.848, 22.346], [6.024, 8.096, 22.36], [8.123, 7.397, 17.606], [6.067, 4.525, 18.6], [0.777, 0.448, 24.362], [0.779, 2.887, 24.301], [0.776, 4.645, 20.789], [2.527, 6.839, 23.939], [4.228, 9.953, 20.821], [7.782, 5.692, 24.364], [9.526, 0.115, 22.552], [6.029, 0.121, 22.55], [9.497, 4.93, 18.824], [9.857, 8.866, 16.155], [7.226, 7.95, 15.086], [0.85, 0.087, 20.69], [9.528, 5.37, 22.546], [9.525, 8.092, 22.359], [4.276, 5.693, 24.359], [6.027, 0.417, 20.346], [7.775, 9.506, 22.845], [6.027, 1.596, 23.931], [9.786, 2.326, 19.379], [3.469, 8.392, 17.791], [8.184, 3.026, 16.97], [7.895, 5.322, 15.741], [2.527, 1.597, 23.929], [4.592, 1.936, 20.187], [2.525, 5.372, 22.545], [0.651, 0.67, 14.144], [7.752, 7.485, 12.454], [1.019, 1.915, 15.758], [7.777, 0.447, 24.365], [9.528, 6.838, 23.939], [0.777, 8.134, 24.315], [6.028, 6.841, 23.941], [4.477, 9.808, 16.492], [7.772, 8.132, 24.317], [3.333, 6.787, 16.642], [3.755, 7.372, 19.546], [4.86, 0.786, 12.583], [1.737, 3.649, 14.706], [0.988, 3.469, 17.008], [4.765, 1.925, 17.569], [4.989, 8.496, 13.236], [7.777, 4.584, 20.721], [2.433, 9.35, 11.876], [6.156, 7.11, 10.617], [6.847, 8.856, 13.502], [5.491, 5.652, 16.243], [2.629, 5.872, 14.281], [1.498, 8.723, 17.696], [9.69, 7.513, 12.273], [6.977, 8.88, 17.373], [6.097, 9.474, 18.961], [3.98, 4.286, 16.836], [5.998, 6.282, 20.221], [5.949, 3.041, 12.601], [2.287, 5.099, 18.639], [3.112, -0.167, 13.671], [0.355, 6.105, 16.492], [2.591, 4.244, 13.152], [4.2, 4.824, 20.617]]}, "run_times": ["melt and quench of 2 cells with the learned potential PET-MAD, 64 runs (168 atoms): 3,313 to 7,117 s each on 4 vCPUs (AMD EPYC).", "r²SCAN relaxation, 127 runs (168 atoms): 425 to 18,325 s each on 16 vCPUs (AMD EPYC, Intel Xeon).", "HSE06 single point, 4 runs (168 atoms): 764 to 3,109 s each on 16 vCPUs (AMD EPYC, Intel Xeon)."]}